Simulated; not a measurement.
{"formula": "NaPuVCl6", "space_group": "P-31c", "property": "altermagnetism and spin splitting", "method": {"name": "r²SCAN+U (U = 1 eV on Pu and 1 eV on V)", "program": "dft", "known_error": "Its classing of a given order agreed with a second analysis for all 137 antiferromagnets in our tests, so it is as sure as the calculated order and structure."}, "notes": ["The values leave out spin–orbit coupling.", "The remaining notes are on the crystal's structure and ground state.", "The moments on plutonium are the spins alone, without the orbital moment, which opposes the spin and is usually as large or larger. The real moments on plutonium, and their order, may be quite different, or they may vanish. With five 5f electrons plutonium's real moment is about 1 μB at most, and with six it is zero, so a larger spin here doesn't mean a larger real moment.", "In our tests on five chlorides and bromides, the gap in r²SCAN with a U was up to 1.5 eV too narrow.", "r²SCAN+U can choose the wrong magnetic order, or give one to a crystal that really has none."], "caution": "The crystal's structure or ground state is in some doubt; see the notes after the results.", "structure": {"cell": {"a": 6.711, "c": 12.211}, "sites": [["Na", "2b", 0, 0, 0], ["Pu", "2c", "1/3", "2/3", 0.25], ["V", "2d", "2/3", "1/3", 0.25], ["Cl", "12i", 0.0266, 0.3632, 0.631]], "relaxed_in": "r²SCAN+U (U = 1 eV on Pu and 1 eV on V)", "starting_structure": "a calculated one from the Alexandria database"}, "values": {"is_altermagnet": false, "largest_spin_moment_within_a_sphere_μB": 4.72}, "ground_state": {"method": "r²SCAN+U", "program": "dft", "energy_above_hull_meV_per_atom": 23, "magnetic_order": "antiferromagnetic"}, "notes_on_the_results": {"notes": ["In the calculated order, spins are opposed in 2/3 of the Pu–V pairs at 3.87 Å. The real crystal's pattern can be another.", "It isn't an altermagnet, since a translation takes one spin's atoms to the other's, which makes the two spins' bands the same at every k-point. None of the orders that were searched is one.", "The remaining notes are on the crystal's structure and ground state.", "An order of the f orbitals strains the crystal by up to 0.4% and shifts atoms by up to 0.01 Å, which is averaged out in the structure that is given.", "The ground state's band edges weren't searched for again with spin–orbit coupling, so its gap with that may be too wide."]}}